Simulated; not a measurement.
{"formula": "La3Mg2Sb3O14", "space_group": "R-3m", "property": "effective masses", "method": {"name": "r²SCAN without spin–orbit coupling or phonons, as the bare bands' conductivity masses, averaged over each edge's carriers at 300 K", "program": "The DFT code and BoltzTraP2 26.3.1", "known_error": "We have no test on bands as narrow as its holes', whose masses depend strongly on the functional, and whose real carriers often hop as small polarons, while in our tests the electrons' masses of 12 semiconductors were 8% off HSE06's."}, "notes": ["A carrier's mass is the harmonic mean over directions.", "The distance to the next band is the least at one k-point, among the states within 0.1 eV of the edge.", "Spin–orbit coupling on its heavy atoms can change the masses markedly.", "The remaining notes are on the crystal's structure and ground state.", "The gap in r²SCAN is typically 20 to 30% too narrow, by our tests."], "caution": "The crystal's structure or ground state is in some doubt; see the notes after the results.", "structure": {"cell": {"a": 7.497, "c": 17.744}, "sites": [["La", "9d", 0.5, 0, 0.5], ["Mg", "3a", 0, 0, 0], ["Mg", "3b", 0, 0, 0.5], ["Sb", "9e", 0.5, 0, 0], ["O", "6c", 0, 0, 0.111], ["O", "18h", 0.1327, 0.8673, 0.687], ["O", "18h", 0.1422, 0.8578, 0.4413]], "relaxed_in": "r²SCAN", "starting_structure": "a calculated one from the Open Quantum Materials Database"}, "values": {"electron_mass_mₑ": 0.44, "electron_masses_by_direction_mₑ": {"in the ab plane": 0.43, "along c": 0.46}, "electron_density_of_states_mass_mₑ": 0.43, "effective_density_of_conduction_states_at_300_K_per_cm3": 7.1e+18, "conduction_bottom_at": "Γ", "distance_to_the_next_conduction_band_eV": 1.47, "hole_mass_mₑ": 3.6, "hole_masses_by_direction_mₑ": {"in the ab plane": 3.8, "along c": 3.4}, "hole_density_of_states_mass_mₑ": 9.2, "effective_density_of_valence_states_at_300_K_per_cm3": 7e+20, "valence_top_at": "Γ", "distance_to_the_next_valence_band_eV": 0.0}, "ground_state": {"method": "r²SCAN", "program": "dft", "energy_above_hull_meV_per_atom": 7, "magnetic_order": "none"}, "notes_on_the_results": {"notes": ["Two bands meet at the valence top.", "The remaining notes are on the crystal's structure and ground state.", "The crystal lies 7 meV per atom above another structure of this formula, one from our own calculations in space group Cm."]}, "run_times": {"this_property": ["r²SCAN single point with band energies, 5 runs (22 atoms, 50 k-points): from 7 s (bands at 32 k-points) to 36 s (bands at 185 k-points) on 16 vCPUs, summing to 2.1 min.", "r²SCAN single point with band energies (22 atoms, 50 k-points, bands at 20 k-points): 16 s on 4 vCPUs (AMD EPYC).", "BoltzTraP2, band interpolation and Boltzmann transport (22 atoms, 9 bands, 460 irreducible k-points): 19 s on 4 vCPUs (AMD EPYC).", "Together these used 36 vCPU-minutes."]}}